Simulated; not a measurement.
{"series": "A free film of polar orthorhombic (Pca2₁) Hf0.5Zr0.5O2 with (010) faces, 6 layers of cations thick, at its crystal's own lattice, with n × (HCl taken up) on each face of the cell", "what_changes": "the number n", "about": "These values are gathered from the members' own records, and the series may have further members that aren't given here. A pair of members is compared in the methods that have both. The methods disagree on it if two put it in opposite orders, each by more than any stated margin, and it's otherwise too close to tell if one is within that margin. Signs are counted likewise. A percentage is null where the mean size is within the margin. Agreement between methods doesn't show that they're right.", "quantities": [{"quantity": "the mean surface energy of its two faces, against free HCl at 0 K, in J/m²", "methods_and_checks": ["Single points, in VASP unless another code is named, on r²SCAN+rVV10 structures that the learned potential PET-MAD searched, at 0 K with static nuclei. One-shot HSE06 is HSE06's energy and levels on r²SCAN+rVV10's orbitals, without self-consistency. It hasn't been checked against measurements. A search with twice the effort, from another seed, found a lower form, by over 0.02 J/m², in 3 of 34 films with an ending or moved ions that keep their phase. The largest gain was 0.09 J/m², or 8% of their mean surface energy. The records give the forms so found, but a film with no such start may have missed as much."], "members": [{"member": "n = 1", "note": "The bare film that its change counts from is only metastable, 0.40 J/m² over one that has left the phase, in r²SCAN+rVV10.", "r²SCAN+rVV10": 0.856, "r²SCAN": 0.739, "PBEsol": 0.634, "LDA": 0.611, "one-shot HSE06": 0.696, "HSE06": 0.691}, {"member": "n = 2", "note": "The bare film that its change counts from is only metastable, 0.40 J/m² over one that has left the phase, in r²SCAN+rVV10.", "r²SCAN+rVV10": -0.283, "r²SCAN": -0.252, "PBEsol": -0.29, "LDA": -0.562, "one-shot HSE06": -0.163, "HSE06": -0.168}], "agreement": {"margin": 0.02, "all methods": {"on_each_member's_sign": {"agree": 2, "disagree": 0}, "on_each_pair's_order": {"agree": 1, "disagree": 0}}, "r²SCAN against r²SCAN+rVV10": {"on_each_member's_sign": {"agree": 2, "disagree": 0}, "on_each_pair's_order": {"agree": 1, "disagree": 0}, "mean_difference": -0.043, "mean_absolute_difference_as_percent_of_the_mean_size": 13.0, "mean_absolute_difference_in_changes_between_members_as_percent_of_their_mean_size": 13.0}, "PBEsol against r²SCAN+rVV10": {"on_each_member's_sign": {"agree": 2, "disagree": 0}, "on_each_pair's_order": {"agree": 1, "disagree": 0}, "mean_difference": -0.114, "mean_absolute_difference_as_percent_of_the_mean_size": 20.1, "mean_absolute_difference_in_changes_between_members_as_percent_of_their_mean_size": 18.9}, "LDA against r²SCAN+rVV10": {"on_each_member's_sign": {"agree": 2, "disagree": 0}, "on_each_pair's_order": {"agree": 1, "disagree": 0}, "mean_difference": -0.262, "mean_absolute_difference_as_percent_of_the_mean_size": 46.0, "mean_absolute_difference_in_changes_between_members_as_percent_of_their_mean_size": 3.0}, "one-shot HSE06 against r²SCAN+rVV10": {"on_each_member's_sign": {"agree": 2, "disagree": 0}, "on_each_pair's_order": {"agree": 1, "disagree": 0}, "mean_difference": -0.02, "mean_absolute_difference_as_percent_of_the_mean_size": 24.6, "mean_absolute_difference_in_changes_between_members_as_percent_of_their_mean_size": 24.6}, "HSE06 against r²SCAN+rVV10": {"on_each_member's_sign": {"agree": 2, "disagree": 0}, "on_each_pair's_order": {"agree": 1, "disagree": 0}, "mean_difference": -0.025, "mean_absolute_difference_as_percent_of_the_mean_size": 24.6, "mean_absolute_difference_in_changes_between_members_as_percent_of_their_mean_size": 24.6}}}, {"quantity": "the film's energy over the compound's usual crystal, against free HCl at 0 K, in meV per cation", "methods_and_checks": ["Single points, in VASP unless another code is named, on r²SCAN+rVV10 structures that the learned potential PET-MAD searched, at 0 K with static nuclei. One-shot HSE06 is HSE06's energy and levels on r²SCAN+rVV10's orbitals, without self-consistency. It hasn't been checked against measurements. A search with twice the effort, from another seed, found a lower form, by over 0.02 J/m², in 3 of 34 films with an ending or moved ions that keep their phase. The largest gain was 0.09 J/m², or 8% of their mean surface energy. The records give the forms so found, but a film with no such start may have missed as much."], "members": [{"member": "n = 1", "note": "The bare film that its change counts from is only metastable, 0.40 J/m² over one that has left the phase, in r²SCAN+rVV10.", "r²SCAN+rVV10": 275.3, "r²SCAN": 258.9, "PBEsol": 230.4, "LDA": 212.1, "one-shot HSE06": 258.4, "HSE06": 257.4}, {"member": "n = 2", "note": "The bare film that its change counts from is only metastable, 0.40 J/m² over one that has left the phase, in r²SCAN+rVV10.", "r²SCAN+rVV10": -39.6, "r²SCAN": -15.1, "PBEsol": -25.0, "LDA": -112.1, "one-shot HSE06": 21.0, "HSE06": 20.0}], "agreement": {"margin": 3.0, "all methods": {"on_each_member's_sign": {"agree": 1, "disagree": 1}, "on_each_pair's_order": {"agree": 1, "disagree": 0}}, "r²SCAN against r²SCAN+rVV10": {"on_each_member's_sign": {"agree": 2, "disagree": 0}, "on_each_pair's_order": {"agree": 1, "disagree": 0}, "mean_difference": 4.05, "mean_absolute_difference_as_percent_of_the_mean_size": 13.0, "mean_absolute_difference_in_changes_between_members_as_percent_of_their_mean_size": 13.0}, "PBEsol against r²SCAN+rVV10": {"on_each_member's_sign": {"agree": 2, "disagree": 0}, "on_each_pair's_order": {"agree": 1, "disagree": 0}, "mean_difference": -15.2, "mean_absolute_difference_as_percent_of_the_mean_size": 18.9, "mean_absolute_difference_in_changes_between_members_as_percent_of_their_mean_size": 18.9}, "LDA against r²SCAN+rVV10": {"on_each_member's_sign": {"agree": 2, "disagree": 0}, "on_each_pair's_order": {"agree": 1, "disagree": 0}, "mean_difference": -67.9, "mean_absolute_difference_as_percent_of_the_mean_size": 43.1, "mean_absolute_difference_in_changes_between_members_as_percent_of_their_mean_size": 3.0}, "one-shot HSE06 against r²SCAN+rVV10": {"on_each_member's_sign": {"agree": 1, "disagree": 1}, "on_each_pair's_order": {"agree": 1, "disagree": 0}, "mean_difference": 21.8, "mean_absolute_difference_as_percent_of_the_mean_size": 24.6, "mean_absolute_difference_in_changes_between_members_as_percent_of_their_mean_size": 24.6}, "HSE06 against r²SCAN+rVV10": {"on_each_member's_sign": {"agree": 1, "disagree": 1}, "on_each_pair's_order": {"agree": 1, "disagree": 0}, "mean_difference": 20.8, "mean_absolute_difference_as_percent_of_the_mean_size": 24.6, "mean_absolute_difference_in_changes_between_members_as_percent_of_their_mean_size": 24.6}}}, {"quantity": "the film's gap, in eV", "methods_and_checks": ["Single points, in VASP unless another code is named, on r²SCAN+rVV10 structures that the learned potential PET-MAD searched, at 0 K with static nuclei. One-shot HSE06 is HSE06's energy and levels on r²SCAN+rVV10's orbitals, without self-consistency. The crystals' ionisation energies in HSE06, one-shot or self-consistent, against 9 from photoemission on oxides and GaN: 7% off on average (our mark is 10%), and 3 are too large in size; the changes between them are 71% off (mark 50%), and 24 of 27 go the right way. This missed our marks. A search with twice the effort, from another seed, found a lower form, by over 0.02 J/m², in 3 of 34 films with an ending or moved ions that keep their phase. The largest gain was 0.09 J/m², or 8% of their mean surface energy. The records give the forms so found, but a film with no such start may have missed as much. With hydrogen on the faces, the levels depend on which of several nearly tied arrangements is lowest. In 33 of our first 94 watered films with several forms, those within 0.1 eV of each other differed by over 0.5 eV in the vacuum's step, and by up to 1.9 eV, or 30% of an ionisation energy. One-shot gaps are wider than self-consistent ones by 10% in TiO2, 32% in CeO2, and within 5% of them in our other compounds that had both."], "members": [{"member": "n = 1", "note": "The bare film that its change counts from is only metastable, 0.40 J/m² over one that has left the phase, in r²SCAN+rVV10.", "r²SCAN+rVV10": 3.97, "one-shot HSE06": 5.13, "HSE06": 5.0}, {"member": "n = 2", "note": "The bare film that its change counts from is only metastable, 0.40 J/m² over one that has left the phase, in r²SCAN+rVV10.", "r²SCAN+rVV10": 3.85, "one-shot HSE06": 4.95, "HSE06": 4.79}], "agreement": {"margin": 0.05, "all methods": {"on_each_member's_sign": {"agree": 2, "disagree": 0}, "on_each_pair's_order": {"agree": 1, "disagree": 0}}, "one-shot HSE06 against r²SCAN+rVV10": {"on_each_member's_sign": {"agree": 2, "disagree": 0}, "on_each_pair's_order": {"agree": 1, "disagree": 0}, "mean_difference": 1.13, "mean_absolute_difference_as_percent_of_the_mean_size": 28.9, "mean_absolute_difference_in_changes_between_members_as_percent_of_their_mean_size": 50.0}, "HSE06 against r²SCAN+rVV10": {"on_each_member's_sign": {"agree": 2, "disagree": 0}, "on_each_pair's_order": {"agree": 1, "disagree": 0}, "mean_difference": 0.985, "mean_absolute_difference_as_percent_of_the_mean_size": 25.2, "mean_absolute_difference_in_changes_between_members_as_percent_of_their_mean_size": 75.0}}}, {"quantity": "the crystal's ionisation energy through the film's faces, as their mean, in eV", "methods_and_checks": ["Single points, in VASP unless another code is named, on r²SCAN+rVV10 structures that the learned potential PET-MAD searched, at 0 K with static nuclei. One-shot HSE06 is HSE06's energy and levels on r²SCAN+rVV10's orbitals, without self-consistency. The crystals' ionisation energies in HSE06, one-shot or self-consistent, against 9 from photoemission on oxides and GaN: 7% off on average (our mark is 10%), and 3 are too large in size; the changes between them are 71% off (mark 50%), and 24 of 27 go the right way. This missed our marks. A search with twice the effort, from another seed, found a lower form, by over 0.02 J/m², in 3 of 34 films with an ending or moved ions that keep their phase. The largest gain was 0.09 J/m², or 8% of their mean surface energy. The records give the forms so found, but a film with no such start may have missed as much. With hydrogen on the faces, the levels depend on which of several nearly tied arrangements is lowest. In 33 of our first 94 watered films with several forms, those within 0.1 eV of each other differed by over 0.5 eV in the vacuum's step, and by up to 1.9 eV, or 30% of an ionisation energy. One-shot gaps are wider than self-consistent ones by 10% in TiO2, 32% in CeO2, and within 5% of them in our other compounds that had both."], "members": [{"member": "n = 1", "note": "The bare film that its change counts from is only metastable, 0.40 J/m² over one that has left the phase, in r²SCAN+rVV10.", "r²SCAN+rVV10": 8.27, "one-shot HSE06": 9.02, "HSE06": 9.04}, {"member": "n = 2", "note": "The bare film that its change counts from is only metastable, 0.40 J/m² over one that has left the phase, in r²SCAN+rVV10.", "r²SCAN+rVV10": 8.73, "one-shot HSE06": 9.48, "HSE06": 9.52}], "agreement": {"margin": 0.05, "all methods": {"on_each_member's_sign": {"agree": 2, "disagree": 0}, "on_each_pair's_order": {"agree": 1, "disagree": 0}}, "one-shot HSE06 against r²SCAN+rVV10": {"on_each_member's_sign": {"agree": 2, "disagree": 0}, "on_each_pair's_order": {"agree": 1, "disagree": 0}, "mean_difference": 0.75, "mean_absolute_difference_as_percent_of_the_mean_size": 8.8, "mean_absolute_difference_in_changes_between_members_as_percent_of_their_mean_size": 0.0}, "HSE06 against r²SCAN+rVV10": {"on_each_member's_sign": {"agree": 2, "disagree": 0}, "on_each_pair's_order": {"agree": 1, "disagree": 0}, "mean_difference": 0.78, "mean_absolute_difference_as_percent_of_the_mean_size": 9.2, "mean_absolute_difference_in_changes_between_members_as_percent_of_their_mean_size": 4.3}}}, {"quantity": "the energy of the change from the bare film, against free HCl at 0 K, in eV for each (HCl taken up)", "methods_and_checks": ["Single points, in VASP unless another code is named, on r²SCAN+rVV10 structures that the learned potential PET-MAD searched, at 0 K with static nuclei. One-shot HSE06 is HSE06's energy and levels on r²SCAN+rVV10's orbitals, without self-consistency. It hasn't been checked against measurements. A search with twice the effort, from another seed, found a lower form, by over 0.02 J/m², in 3 of 34 films with an ending or moved ions that keep their phase. The largest gain was 0.09 J/m², or 8% of their mean surface energy. The records give the forms so found, but a film with no such start may have missed as much."], "members": [{"member": "n = 1", "note": "The bare film that its change counts from is only metastable, 0.40 J/m² over one that has left the phase, in r²SCAN+rVV10.", "r²SCAN+rVV10": -2.23, "r²SCAN": -2.026, "PBEsol": -1.941, "LDA": -2.343, "one-shot HSE06": -1.885, "HSE06": -1.886}, {"member": "n = 2", "note": "The bare film that its change counts from is only metastable, 0.40 J/m² over one that has left the phase, in r²SCAN+rVV10.", "r²SCAN+rVV10": -2.06, "r²SCAN": -1.835, "PBEsol": -1.737, "LDA": -2.144, "one-shot HSE06": -1.655, "HSE06": -1.655}], "agreement": {"margin": 0.03, "all methods": {"on_each_member's_sign": {"agree": 2, "disagree": 0}, "on_each_pair's_order": {"agree": 1, "disagree": 0}}, "r²SCAN against r²SCAN+rVV10": {"on_each_member's_sign": {"agree": 2, "disagree": 0}, "on_each_pair's_order": {"agree": 1, "disagree": 0}, "mean_difference": 0.215, "mean_absolute_difference_as_percent_of_the_mean_size": 10.0, "mean_absolute_difference_in_changes_between_members_as_percent_of_their_mean_size": 12.4}, "PBEsol against r²SCAN+rVV10": {"on_each_member's_sign": {"agree": 2, "disagree": 0}, "on_each_pair's_order": {"agree": 1, "disagree": 0}, "mean_difference": 0.306, "mean_absolute_difference_as_percent_of_the_mean_size": 14.3, "mean_absolute_difference_in_changes_between_members_as_percent_of_their_mean_size": 20.0}, "LDA against r²SCAN+rVV10": {"on_each_member's_sign": {"agree": 2, "disagree": 0}, "on_each_pair's_order": {"agree": 1, "disagree": 0}, "mean_difference": -0.0985, "mean_absolute_difference_as_percent_of_the_mean_size": 4.6, "mean_absolute_difference_in_changes_between_members_as_percent_of_their_mean_size": 17.1}, "one-shot HSE06 against r²SCAN+rVV10": {"on_each_member's_sign": {"agree": 2, "disagree": 0}, "on_each_pair's_order": {"agree": 1, "disagree": 0}, "mean_difference": 0.375, "mean_absolute_difference_as_percent_of_the_mean_size": 17.5, "mean_absolute_difference_in_changes_between_members_as_percent_of_their_mean_size": 35.3}, "HSE06 against r²SCAN+rVV10": {"on_each_member's_sign": {"agree": 2, "disagree": 0}, "on_each_pair's_order": {"agree": 1, "disagree": 0}, "mean_difference": 0.375, "mean_absolute_difference_as_percent_of_the_mean_size": 17.5, "mean_absolute_difference_in_changes_between_members_as_percent_of_their_mean_size": 35.9}}}, {"quantity": "the mean surface stress, in N/m", "methods_and_checks": ["Single points, in VASP unless another code is named, on r²SCAN+rVV10 structures that the learned potential PET-MAD searched, at 0 K with static nuclei. One-shot HSE06 is HSE06's energy and levels on r²SCAN+rVV10's orbitals, without self-consistency. It hasn't been checked against measurements. A search with twice the effort, from another seed, found a lower form, by over 0.02 J/m², in 3 of 34 films with an ending or moved ions that keep their phase. The largest gain was 0.09 J/m², or 8% of their mean surface energy. The records give the forms so found, but a film with no such start may have missed as much."], "members": [{"member": "n = 1", "note": "The bare film that its change counts from is only metastable, 0.40 J/m² over one that has left the phase, in r²SCAN+rVV10.", "r²SCAN+rVV10": -1.26}, {"member": "n = 2", "note": "The bare film that its change counts from is only metastable, 0.40 J/m² over one that has left the phase, in r²SCAN+rVV10.", "r²SCAN+rVV10": -1.98}]}, {"quantity": "the polar shift in the film's middle, as a percentage of the crystal's", "methods_and_checks": ["Single points, in VASP unless another code is named, on r²SCAN+rVV10 structures that the learned potential PET-MAD searched, at 0 K with static nuclei. One-shot HSE06 is HSE06's energy and levels on r²SCAN+rVV10's orbitals, without self-consistency. It hasn't been checked against measurements. A search with twice the effort, from another seed, found a lower form, by over 0.02 J/m², in 3 of 34 films with an ending or moved ions that keep their phase. The largest gain was 0.09 J/m², or 8% of their mean surface energy. The records give the forms so found, but a film with no such start may have missed as much. With hydrogen on the faces, the levels depend on which of several nearly tied arrangements is lowest. In 33 of our first 94 watered films with several forms, those within 0.1 eV of each other differed by over 0.5 eV in the vacuum's step, and by up to 1.9 eV, or 30% of an ionisation energy."], "members": [{"member": "n = 1", "note": "The bare film that its change counts from is only metastable, 0.40 J/m² over one that has left the phase, in r²SCAN+rVV10.", "r²SCAN+rVV10": 103.0}, {"member": "n = 2", "note": "The bare film that its change counts from is only metastable, 0.40 J/m² over one that has left the phase, in r²SCAN+rVV10.", "r²SCAN+rVV10": 105.0}]}]}